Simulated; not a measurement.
{"formula": "K2VCl4F2", "space_group": "C2/m", "property": "magnetic ordering temperature, exchange couplings and magnons", "method": {"name": "r²SCAN+U+rVV10 (U = 1 eV on V) fit to collinear orders' energies, with a classical Monte Carlo", "program": "The DFT code and UppASD 6.0.2", "known_error": "On oxides and fluorides with a U it was mostly too low, and came within a quarter of the measured ordering temperature for 7 of 9 in our first test but only 1 of 11 in a second, where it gave 0.1 to 2 times the measured one, and it was far too high for a ferromagnetic iodide."}, "notes": ["The couplings are from the energies of collinear orders, with the relaxed crystal held. 16 runs were made, in cells of up to 36 atoms. The k-meshes have 16 to 36 points.", "The Curie–Weiss temperature is much rougher than an ordering temperature, and can have the wrong sign where couplings compete.", "A coupling's neighbours are the number of such pairs that an atom of its first site has, on average.", "With the same couplings, quantum spins S would have mean-field and Curie–Weiss temperatures (S + 1)/S times as large as these classical ones.", "With a U the couplings and magnons may still be too strong. Classical spins order too low, which can hide that in the temperature.", "The remaining notes are on the crystal's structure and ground state.", "In our tests on five chlorides and bromides, the gap in r²SCAN with a U was up to 1.5 eV too narrow. We have tested no fluoride, whose gap may be several eV too narrow.", "r²SCAN+U+rVV10 can choose the wrong magnetic order, or give one to a crystal that really has none.", "A U can give moments to a compound with one d electron that really has none, as it does the metal SrVO₃, and VO₂, whose ions really pair."], "caution": "Some of these results are doubtful; see the notes after them.", "structure": {"cell": {"a": 10.839, "b": 6.927, "c": 6.856, "beta": 129.04}, "sites": [["K", "4i", 0.2509, 0, 0.7885], ["V", "2a", 0, 0, 0], ["Cl", "8j", 0.0263, 0.2401, 0.2664], ["F", "4i", 0.2084, 0, 0.1664]], "relaxed_in": "r²SCAN+U+rVV10 (U = 1 eV on V)", "starting_structure": "a calculated one, made by putting other elements into a structure from the Materials Project or the Crystallography Open Database and relaxing it with the learned potential PET-OMat"}, "values": {"neel_temperature_K": 1.9, "mean_field_temperature_K": 4.5, "curie_weiss_temperature_K": -4.6, "model_keeps_the_order": true, "magnon_bandwidth_meV": 2.3, "fastest_magnon_speed_km_per_s": 1.8, "mean_spins_with_what_they_induce_μB": {"V": 1.0}, "chief_couplings": [{"pair": "V–V", "distance_Å": 6.45, "neighbours": 4, "spins": "half opposed", "J_meV": 0.0}, {"pair": "V–V", "distance_Å": 6.86, "neighbours": 2, "spins": "opposed", "J_meV": -0.26}, {"pair": "V–V", "distance_Å": 6.93, "neighbours": 2, "spins": "opposed", "J_meV": -0.32}]}, "ground_state": {"method": "r²SCAN+U+rVV10", "program": "dft", "energy_above_hull_meV_per_atom": 0, "magnetic_order": "antiferromagnetic"}, "notes_on_the_results": {"notes": ["They are fitted to E = −Σ J e·e over pairs of unit vectors, so a positive J favours parallel spins. There are 5 couplings, out to 8.4 Å, which take in those of longer bonds. Of the couplings, 2 are too small to tell from none, and taken as none. The fit misses the energies by 0.00 meV per spin, where those energies span 1.2 meV per spin.", "All of one atom's couplings add up to: V +1.16 meV. In such a sum each counts as positive where it favours this order. In the model, parallel spins lie 1.2 meV per spin above this order, with the structure held.", "In the model this order is stable against every small turn, so no spiral, canting or other order lies lower.", "In one direction its order has next to no stiffness, since its layers or chains are hardly coupled or since couplings cancel, and a lone layer or chain of such spins never quite orders. So the Monte Carlo's figure is only an estimate: the temperature at which the order spreads across the finite sample that was simulated, or across one of its layers. Whether and where the real crystal orders would depend on its anisotropy and on quantum fluctuations, which are left out.", "The magnons are from linear spin-wave theory without anisotropy. The long waves' speed in the slowest direction couldn't be settled."]}, "run_times": {"this_property": ["r²SCAN+U+rVV10 single point, 16 runs (spin-polarised): from 6 s (18 atoms, 30 k-points) to 27 s (36 atoms, 18 k-points) on 16 vCPUs, summing to 3.4 min.", "UppASD, classical Heisenberg Monte Carlo temperature scan with the model's ground state and spin waves (2 spins and 8 couplings per cell, supercells of some thousands of spins): 24 s on 16 vCPUs (AMD EPYC).", "Together these used 61 vCPU-minutes."]}}